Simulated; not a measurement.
{"formula": "NbIrGe", "space_group": "F-43m", "property": "relaxed structure and formation energy", "method": {"name": "r²SCAN", "program": "dft", "known_error": "On alloys and other crystals with few anions or none in our tests, it missed measured formation enthalpies by 0.05 eV per atom and volumes by 1.5% on average. Its competing phases and elements may have used one too. Put on one zero, their energies agreed within 0.13 meV per atom in nine of ten, but about one magnetic run in fifty ended in another state."}, "notes": ["A learned potential took the relaxation's first steps, and DFT finished it. No distortion of lower symmetry was looked for, except any that an order of spins or orbitals brings, so the crystal may be unstable against one.", "The values with spin–orbit coupling rest on a further run, with no atom moved. All the others leave it out.", "The hull is built from a list of measured and predicted phases of these elements, in the same method. Most of those were relaxed by a learned potential and then loosely by DFT, which in a few left the potential's cell as it was.", "In our tests the cohesive energies of 22 transition metals missed by 0.4 eV per atom on average, and a compound carries its elements' errors in proportion.", "The formation energy is relative to bcc Nb, fcc Ir and diamond Ge.", "In an intermetallic compound, boride, carbide or silicide of a transition metal, the gap in r²SCAN can be too wide as well as too narrow."], "values": {"formation_energy_eV_per_atom": -0.727, "energy_above_hull_meV_per_atom": 0, "cohesive_energy_eV_per_atom": 6.54, "band_gap_eV": 0.85, "gap_is_direct": false, "least_direct_gap_eV": 1.48, "density_g_per_cm3": 11.07, "volume_Å3_per_atom": 17.88, "magnetic_order": "none", "formation_energy_with_spin_orbit_eV_per_atom": -0.723, "band_gap_with_spin_orbit_eV": 0.82, "least_direct_gap_with_spin_orbit_eV": 1.39, "dimensions_of_bonding": 3, "is_polar": false, "nearest_neighbours_Å": {"Ir–Ge": 2.59, "Nb–Ir": 2.59}, "neighbours": {"Nb": "4 Ir at 2.59 Å and 6 Ge at 2.99 Å", "Ir": "4 Ge at 2.59 Å and 4 Nb at 2.59 Å", "Ge": "4 Ir at 2.59 Å and 6 Nb at 2.99 Å"}, "lowest_mixture_of_other_formulas": [{"formula": "Nb5Ge3", "space_group": "I4/mcm", "share_of_atoms": 0.429, "formation_energy_eV_per_atom": -0.555, "structure_is_from": "Alexandria"}, {"formula": "Ir4Ge5", "space_group": "P-4c2", "share_of_atoms": 0.31, "formation_energy_eV_per_atom": -0.355, "structure_is_from": "the Materials Project"}, {"formula": "NbIr3", "space_group": "P6_3/mmc", "share_of_atoms": 0.261, "formation_energy_eV_per_atom": -0.687, "structure_is_by_analogy": true}], "energy_above_that_mixture_meV_per_atom": -200}, "measured": ["Measured on NbGeIr (Pnma): volume 15.52 Å³/atom (diffraction)."], "structure": {"cell": {"a": 5.987}, "sites": [["Nb", "4a", 0, 0, 0], ["Ir", "4c", 0.25, 0.25, 0.25], ["Ge", "4b", 0.5, 0.5, 0.5]], "relaxed_in": "r²SCAN", "before_relaxation": {"source": "a calculated one from the Alexandria database", "space_group": "F-43m", "cell": {"a": 6.031}, "sites": [["Nb", "4a", 0, 0, 0], ["Ir", "4c", 0.25, 0.25, 0.25], ["Ge", "4b", 0.5, 0.5, 0.5]]}}, "notes_on_the_results": {"notes": ["The NbIr₃ in the mixture lies 9 meV per atom below a measured form, which is in space group Pm-3m (COD 1538111).", "Another structure of this formula, a measured one (COD 7222612) in space group Pnma, lies 138 meV per atom above the crystal.", "The relaxed crystal is itself among the listed phases, one from Alexandria.", "No moments survive from a start with parallel spins.", "The band gap is indirect, from L to X. The least direct gap lies at X."]}, "run_times": {"relaxation_and_ground_state": ["The learned potential PET-MAD, first guess at the structure, which DFT may not use (3 atoms): 16 s on 4 vCPUs (AMD EPYC).", "r²SCAN single point, 3 runs (3 atoms): from 6 s (6×6×6 k-mesh, spin-polarised) to 6 s (6×6×6 k-mesh) on 4 vCPUs (AMD EPYC), summing to 18 s.", "r²SCAN relaxation (3 atoms, 7×7×7 k-mesh, 4 steps): 8 s on 4 vCPUs (AMD EPYC).", "r²SCAN single point with band energies, 2 runs (3 atoms, 432 k-points): 6 s (bands at 98 k-points) and 6 s (bands at 20 k-points) on 4 vCPUs (AMD EPYC).", "r²SCAN+SOC single point with band energies (3 atoms, 6×6×6 k-mesh, bands at 9 k-points): 9 s on 4 vCPUs (AMD EPYC).", "Together these used 4.2 vCPU-minutes."]}}